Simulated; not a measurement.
{"formula": "LaYO3", "space_group": "Pnma", "property": "point defect", "of": {"defect": "Zr on La's site"}, "method": {"name": "r²SCAN supercell at one k-point, searched from several starting structures in PBEsol, corrected for its size, and set against HSE06's band edges, with the energies of the states that are stable or nearly so from a larger supercell of 200 atoms", "program": "VASP 6.6.1, with our DFT code for the band edges and the permittivity, and pydefect 0.10.1 for the correction", "known_error": "Twenty donors' levels were 0.15 eV from measured ones on average, but the seven deeper than 0.1 eV were 0.4 off and the worst 1.4; formation energies were 0.5 eV off for Schottky and Frenkel pairs, nearly all in halides, and a like calculation of neutral oxygen vacancies was 0.8 eV off; those tests had no larger supercell."}, "notes": ["Charges from +1 to −3 were calculated, in a supercell of 80 atoms whose images lie 11.8 Å apart. There, at one mean-value k-point, away from Γ, VASP relaxed 29 defect structures with PBEsol, and then, with r²SCAN, the best at each charge that the defect held. A relaxation stops, often at its first step in the second functional, once it is predicted to gain under 4 meV more in the first or 8 meV in the second, and that gain is counted. One that runs out of steps may have up to 50 meV left. The size correction (after Kumagai and Oba) uses a static permittivity of 29 to 58 by axis.", "The remaining notes are on the crystal's structure and ground state.", "The gap in r²SCAN is typically 20 to 30% too narrow, by our tests."], "caution": "Some of these results are doubtful; see the notes after them.", "structure": {"cell": {"a": 6.089, "b": 8.526, "c": 5.884}, "sites": [["La", "4c", 0.049, 0.25, 0.4843], ["Y", "4a", 0, 0, 0], ["O", "4c", 0.4405, 0.25, 0.6296], ["O", "8d", 0.1937, 0.569, 0.692]], "relaxed_in": "r²SCAN", "starting_structure": "a calculated one from the Materials Project"}, "values": {"host_band_gap_eV": 6.31, "stable_charges": [1, 0, -1, -2, -3], "transition_levels": [{"charges": "+1/0", "above_valence_band_eV": 4.95, "below_conduction_band_eV": 1.36}, {"charges": "0/-1", "above_valence_band_eV": 4.96, "below_conduction_band_eV": 1.35}, {"charges": "-1/-2", "above_valence_band_eV": 5.11, "below_conduction_band_eV": 1.2}, {"charges": "-2/-3", "above_valence_band_eV": 5.43, "below_conduction_band_eV": 0.88}], "formation_energy_with_fermi_level_at_valence_band_top_eV": {"+1": -2.95, "0": 2.0, "-1": 6.96, "-2": 12.07, "-3": 17.5}, "formation_energy_with_fermi_level_in_mid_gap_eV": 0.21, "growth_for_these_energies": {"favours_the_defect": "most", "chemical_potentials_from_elements_at_0_K_eV": {"Zr": -0.09, "La": -0.5}, "in_equilibrium_with": ["the phases into which the crystal would decompose, in its place", "solid La₂O₃ from the Materials Project", "solid Zr₃O from the Materials Project", "solid La₂Zr₂O₇ from the Materials Project"]}, "unpaired_electrons": {"+1": 0, "0": 1, "-1": 0, "-2": 1, "-3": 0}, "capture_of_a_carrier": {"charge_before": 0, "captures": "hole", "zero_phonon_line_eV": 4.95, "relaxation_energy_eV": 1.22, "mean_phonon_energy_meV": 54, "huang_rhys_factor": 22.4, "classical_barrier_to_nonradiative_capture_eV": 2.87, "emission_peak_if_radiative_eV": 3.74, "emission_width_at_300_K_eV": 0.68}}, "ground_state": {"method": "r²SCAN", "program": "our DFT code", "energy_above_hull_meV_per_atom": 16, "magnetic_order": "none"}, "notes_on_the_results": {"notes": ["Aligned by the mean electrostatic potential, HSE06's valence-band top lies 0.73 eV below r²SCAN's, and its conduction-band bottom 0.56 eV above r²SCAN's, whose gap is 5.02 eV with the supercell's settings. Unless it is said below, a deep level stays put while those edges move, so its depth changes by that edge's shift.", "With r²SCAN, VASP also relaxed the states that are stable or nearly so in a larger supercell, of 200 atoms whose images lie 15.8 Å apart, and corrected them likewise. That changed their energies by +0.15 eV at +1, +0.10 eV at 0, +0.05 eV at −1, −0.04 eV at −2 and −0.17 eV at −3. The results include those changes, while the structures, the relaxation that follows a capture and any other state's energy are the first cell's. Counting from the valence-band top, the first cell alone gave (+1/0) at 5.01 eV; (0/−1) at 5.01 eV; (−1/−2) at 5.20 eV; (−2/−3) at 5.55 eV. A still larger cell might move (−2/−3) and the formation energy by up to as much again, either way.", "At a charge of +1, it has 6 O at 2.05 to 2.29 Å, where La had 6 O at 2.37 to 2.79 Å (of which 1 O is now 3.56 Å away), and lies 0.4 Å off the site. At a charge of 0, with one unpaired electron and 75% of the atoms' spin on one Zr, it has 6 O at 2.08 to 2.42 Å, where La had 6 O at 2.37 to 2.79 Å (of which 1 O is now 3.69 Å away), and lies 0.4 Å off the site. At a charge of −1, it has 3 O at 1.99 to 2.02 Å, where La had 6 O at 2.37 to 2.79 Å (of which 3 O are now 3.88 to 3.98 Å away), and lies 0.7 Å off the site, and 2 O atoms have moved 0.6 to 0.8 Å away from the defect's site. At a charge of −2, with one unpaired electron and 62% of the atoms' spin on one Zr, it has 3 O at 2.07 Å, where La had 6 O at 2.37 to 2.79 Å (of which 3 O are now 3.95 to 4.08 Å away), and lies 0.7 Å off the site, and 3 O atoms have moved 0.7 to 0.8 Å away from the defect's site. At a charge of −3, it has 3 O at 2.06 to 2.13 Å, where La had 6 O at 2.37 to 2.79 Å (of which 3 O are now 3.99 to 4.27 Å away), and lies 0.8 Å off the site, and 3 O atoms have moved 0.7 to 0.9 Å away from the defect's site.", "These energies put the crystal 16 meV per atom above its competing phases of other formulas, which is within the functional's error, so it is taken as level with them, which narrows the chemical potentials' range or fixes them.", "At a charge of 0 the defect can capture a hole from the valence-band top, which frees 4.95 eV. The atoms then move, by 3.3 amu^½ Å in mass-weighted distance, and give 1.22 eV to phonons, so the emission peaks at 3.74 eV. Of that relaxation, 0.38 eV is the correction for the cell's size, mostly for the ions' polarisation beyond it. The motion and its forces are only those within the cell. By the forces that set off that motion, the phonons' mean energy is 54 meV, and so the Huang–Rhys factor is 22. That makes the band 0.61 eV wide at half its height in the cold, and 0.68 eV at 300 K. The two states' parabolas cross 2.9 eV up, which is the classical barrier to capture without light. Any error in HSE06's gap passes into these energies. Stiff modes rule the phonons' mean energy, so the Huang–Rhys factor is a lower bound. The hole is taken from its band's edge, though by this method it first traps itself in this crystal, by 0.43 eV, which would lower the zero-phonon line by as much. In our tests in GaN, this method's emission peaks were 0.15 to 0.9 eV too low.", "Where Zr has a partly filled d or f shell, its levels are less sure, since r²SCAN misplaces such a shell. Much of the conduction-band bottom lies on La, whose 4f levels r²SCAN misplaces, so the defect's levels are less sure than usual.", "O₂ is taken as no richer than at 1000 K and 1 bar, and all else is at 0 K. With the Fermi level less than 2.95 eV above the valence-band top, or less than 0.48 eV below the conduction-band bottom, its energy is below zero, so it would form until it had pushed the Fermi level back.", "The charges 0 and −1 are stable by 0.07 eV at most, which is within this method's error, so they may not all be stable. Only the nearest neighbours are listed, so longer bonds may be left out. HSE06 often makes so wide a gap too narrow, by a few tenths of an eV or, in the widest, by over 2 eV, so levels may lie further from one edge or both than is given, and one just inside the true gap may be missed. The edges' error also passes into the formation energies of charged states, and of those with a shallow or localised carrier."]}, "run_times": {"this_property": ["Our DFT code, r²SCAN single point (20 atoms, 36 k-points): 6 s on 4 vCPUs (AMD EPYC 9R45).", "Our DFT code, HSE06 single point with band energies (20 atoms, 24 k-points, bands at 8 k-points): 1.9 min on 16 vCPUs (AMD EPYC).", "Our DFT code, r²SCAN single point with band energies (20 atoms, 64 k-points, bands at 4 k-points): 11 s on 4 vCPUs (AMD EPYC).", "Our DFT code, r²SCAN DFPT Γ-point phonons, permittivity and Born charges with their ground state (20 atoms, 36 k-points, further k-points of its own for the field's response): 5 s on one H100 GPU.", "pydefect, finite-size charge corrections, 35 runs: 2 to 3 s each on 4 vCPUs, summing to 85 s.", "Its runs, timed or not, include those on the perfect crystal, and any on an element, but not those behind its hull of competing phases."]}}